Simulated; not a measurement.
{"formula": "Ba2Mg3Ga", "space_group": "R-3m", "property": "Bader charges", "method": {"name": "r²SCAN, with Bader's analysis of the density", "program": "our DFT code", "known_error": "In our tests on over 100 crystals, our DFT code's and VASP's mean charges of an element differed by 0.01 e in the median, and by about 0.3 e at most, in perchlorates, where our DFT code's match a calculation with all the electrons."}, "notes": ["A Bader charge is not an oxidation state: in a salt it's usually smaller, and in an alloy it also counts how the atoms share the space.", "Our own script averages the atoms' charges, and gives any maximum of the density on a bond between two like atoms of a non-metal or metalloid to those atoms.", "Electrons between the atoms, as in an electride, count as an atom's unless the density has a maximum there."], "structure": {"cell": {"a": 6.362, "c": 15.946}, "sites": [["Ba", "6c", 0, 0, 0.3707], ["Mg", "9d", 0.5, 0, 0.5], ["Ga", "3a", 0, 0, 0]], "relaxed_in": "r²SCAN", "starting_structure": "a calculated one from the Alexandria database"}, "values": {"mean_charges_e": {"Ba": 0.94, "Mg": -0.03, "Ga": -1.81}, "mean_basin_volumes_Å3": {"Ba": 31.9, "Mg": 26.3, "Ga": 43.6}}, "ground_state": {"method": "r²SCAN", "program": "our DFT code", "energy_above_hull_meV_per_atom": 66, "magnetic_order": "none"}, "run_times": {"this_property": ["Our DFT code, r²SCAN single point with Bader charges (6 atoms, 8×8×8 k-mesh): 10 s on 4 vCPUs (AMD EPYC)."]}}